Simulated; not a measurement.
{"formula": "Ti3Cu4Ge4", "space_group": "Immm", "property": "plasma frequency and Fermi velocity", "method": {"name": "r²SCAN", "program": "The DFT code and BoltzTraP2 26.3.1", "known_error": "In our tests on 28 metals, its plasma frequencies missed the measured ones by 13% in the median and were mostly too high, most of all in the magnets Fe and FeSn, at 1.7 and 2.6 times the measured."}, "notes": ["BoltzTraP2 interpolated the bands from 1513 irreducible k-points. The sums over the Fermi surface are at 300 K, without spin–orbit coupling. The plasma frequency is Drude's, unscreened. All electrons are taken to have one mean free path λ, which isn't calculated. Correlations that make electrons heavier are left out.", "These are the figures of the magnetic order that is given, and can change much with that order."], "caution": "The crystal's structure or ground state is in some doubt; see the notes after the results.", "values": {"plasma_frequency_eV": 2.66, "rms_fermi_velocity_1e5_m_per_s": 3.27, "resistivity_times_mean_free_path_1e-16_ohm_m2": 25.5, "lowest_plasma_frequency_eV": 2.34, "highest_plasma_frequency_eV": 3.05, "resistivity_times_mean_free_path_along_best_axis_1e-16_ohm_m2": 19.9, "resistivity_times_mean_free_path_along_worst_axis_1e-16_ohm_m2": 29.8, "spin_polarisation_of_current_percent": -21}, "structure": {"cell": {"a": 3.839, "b": 6.533, "c": 12.723}, "sites": [["Ti", "2a", 0, 0, 0], ["Ti", "4j", 0.5, 0, 0.3827], ["Cu", "8l", 0, 0.3038, 0.3249], ["Ge", "4h", 0, 0.2007, 0.5], ["Ge", "4i", 0, 0, 0.2176]], "relaxed_in": "r²SCAN", "starting_structure": "a calculated one from the Alexandria database"}, "ground_state": {"method": "r²SCAN", "program": "dft", "energy_above_hull_meV_per_atom": 68, "magnetic_order": "ferromagnetic"}, "notes_on_the_results": {"notes": ["The plasma frequency is 3.05 eV along b, 2.53 along a and 2.34 along c, with a root mean square of 2.66.", "The resistivity times λ is 19.9 × 10⁻¹⁶ Ω m² along b, 29.7 along a and 29.8 along c, with a harmonic mean of 25.5.", "The mean plasma frequency is 1.67 eV for the majority spin and 2.07 eV for the minority spin, which add in squares. In these sums the two spins have 0.16 and 0.21 states per eV and atom, with root-mean-square velocities of 3.15 and 3.37 × 10⁵ m/s. With one relaxation time, the current's spin polarisation is 21%, in favour of the minority spin.", "The remaining notes are on the crystal's structure and ground state.", "DFT often gives a metal weak moments that the real one lacks, so this one's may not be real."]}, "run_times": {"this_property": ["r²SCAN single point with band energies, 9 runs (11 atoms, 648 k-points, spin-polarised): from 18 s (bands at 221 k-points) to 67 s (bands at 320 k-points) on 16 vCPUs, summing to 5.7 min.", "BoltzTraP2, band interpolation and Boltzmann transport, 4 runs (11 atoms, 11 bands): from 6 s (93 irreducible k-points) to 21 s (1,513 irreducible k-points) on 4 vCPUs (AMD EPYC), summing to 44 s.", "Together these used 93 vCPU-minutes."]}}